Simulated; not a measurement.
{"formula": "Ti6SnBi2", "space_group": "P-62m", "property": "relaxed structure and formation energy", "method": {"name": "r²SCAN", "program": "dft", "known_error": "On compounds other than oxides and halides in our tests, it missed measured formation enthalpies by 0.06 eV per atom and volumes by 1.6% on average. Its competing phases and elements may have used any of our builds. Put on one zero, their energies agreed within 0.13 meV per atom in nine of ten, but about one magnetic run in fifty ended in another state."}, "notes": ["A learned potential took the relaxation's first steps, and DFT finished it. No distortion of lower symmetry was looked for, except any that an order of spins or orbitals brings, so the crystal may be unstable against one.", "The values with spin–orbit coupling rest on a further run, with no atom moved. All the others leave it out. In our tests on four compounds of Pb, formation energies lay 0.12 eV per atom below measured enthalpies on average without the coupling, and 0.03 below with it.", "The hull is built from a list of measured and predicted phases of these elements, in the same method. Most of those were relaxed by a learned potential and then loosely by DFT, which in a few left the potential's cell as it was.", "In our tests the cohesive energies of 22 transition metals missed by 0.4 eV per atom on average, and a compound carries its elements' errors in proportion.", "Without spin–orbit coupling, which lowers free atoms of Tl, Pb, Bi and Po, the cohesive energy is too high.", "The states at the Fermi level are averaged over about 0.1 eV.", "A label such as Ti1 counts that element's sites, in the structure's order.", "The formation energy is relative to ω-Ti (lower in r²SCAN than its usual form), grey Sn and rhombohedral Bi.", "Our list of phases has no other structure of this formula, so none was compared.", "r²SCAN puts grey tin, the reference for Sn, about 0.1 eV per atom too far below white tin, the metal (against the real difference in Mehl et al., arXiv:2010.07168). So a metal's formation energy can be about 0.1 eV too high for each Sn atom, as our fit to measured intermetallics also finds, with a wide scatter. That changes its energy above the hull only where elemental Sn is a competing phase."], "values": {"formation_energy_eV_per_atom": -0.195, "energy_above_hull_meV_per_atom": 99, "cohesive_energy_eV_per_atom": 4.19, "band_gap_eV": 0.0, "states_at_fermi_level_per_eV_per_atom": 0.38, "unenhanced_sommerfeld_coefficient_mJ_per_K2_per_mol_of_atoms": 0.9, "density_g_per_cm3": 7.67, "volume_Å3_per_atom": 19.83, "magnetic_order": "none", "formation_energy_with_spin_orbit_eV_per_atom": -0.174, "band_gap_with_spin_orbit_eV": 0.0, "states_at_fermi_level_with_spin_orbit_per_eV_per_atom": 0.39, "dimensions_of_bonding": 3, "is_polar": false, "nearest_neighbours_Å": {"Ti–Sn": 2.65, "Ti–Bi": 2.79}, "neighbours": {"Ti1": "1 Sn at 2.89 Å, 4 Bi at 2.96 Å and 6 Ti (4 at 3.19 and 2 at 3.23 Å)", "Ti2": "2 Sn at 2.65 Å, 2 Bi at 2.79 Å and 8 Ti (2 at 3.13, 4 at 3.19 and 2 at 3.23 Å)", "Sn": "9 Ti (6 at 2.65 and 3 at 2.89 Å) [tricapped trigonal prism]", "Bi": "9 Ti (3 at 2.79 and 6 at 2.96 Å)"}, "shortest_distances_of_other_pairs_Å": {"Sn–Sn": 3.89, "Bi–Bi": 3.89}, "lowest_mixture_of_other_formulas": [{"formula": "Ti3Sn", "space_group": "Pm-3n", "share_of_atoms": 0.444, "formation_energy_eV_per_atom": -0.344, "structure_is_by_analogy": true}, {"formula": "Ti5Bi4", "space_group": "I4/m", "share_of_atoms": 0.333, "formation_energy_eV_per_atom": -0.259, "structure_is_from": "Alexandria"}, {"formula": "Ti2Bi", "space_group": "I4/mmm", "share_of_atoms": 0.222, "formation_energy_eV_per_atom": -0.248, "structure_is_from": "the Materials Project"}], "energy_above_that_mixture_meV_per_atom": 99}, "structure": {"cell": {"a": 7.278, "c": 3.89}, "sites": [["Ti", "3f", 0.397, 0, 0], ["Ti", "3g", 0.7521, 0, 0.5], ["Sn", "1a", 0, 0, 0], ["Bi", "2d", "1/3", "2/3", 0.5]], "relaxed_in": "r²SCAN", "before_relaxation": {"source": "a calculated one from the Alexandria database", "space_group": "P-62m", "cell": {"a": 7.317, "c": 3.893}, "sites": [["Ti", "3f", 0.3964, 0, 0], ["Ti", "3g", 0.7516, 0, 0.5], ["Sn", "1a", 0, 0, 0], ["Bi", "2d", "1/3", "2/3", 0.5]]}}, "notes_on_the_results": {"notes": ["No lower state came from starting with parallel or opposed spins."]}, "run_times": {"relaxation_and_ground_state": ["The learned potential PET-MAD, first guess at the structure, which DFT may not use (9 atoms): 14 s on 4 vCPUs (AMD EPYC).", "r²SCAN single point, 11 runs: from 11 s (9 atoms, 250 k-points, light settings) to 58 s (18 atoms, 5×5×5 k-mesh, spin-polarised, light settings) on 4 vCPUs (Intel Xeon), summing to 5.2 min.", "r²SCAN single point, 3 runs (18 atoms, spin-polarised, light settings): from 22 s (180 k-points) to 39 s (5×5×5 k-mesh) on 16 vCPUs, summing to 87 s.", "r²SCAN relaxation (9 atoms, 250 k-points, 6 steps): 46 s on 4 vCPUs (Intel Xeon).", "r²SCAN single point with band energies (9 atoms, 360 k-points, bands at 128 k-points): 9 s on 16 vCPUs (AMD EPYC).", "r²SCAN single point with density of states (9 atoms, 128 k-points, 1,024-point k-mesh for the density of states): 37 s on 4 vCPUs (Intel Xeon).", "r²SCAN+SOC single point with density of states (9 atoms, 128 k-points, 1,024-point k-mesh for the density of states): 21 s on 16 vCPUs (Intel Xeon).", "Together these used 58 vCPU-minutes."]}}